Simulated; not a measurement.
{"formula": "CaTi2S4", "space_group": "P-1", "property": "electric field gradients and quadrupole couplings", "method": {"name": "r²SCAN", "program": "dft", "known_error": "In our tests on 74 crystals, none a known magnet or with a U, 83 quadrupole couplings lay typically 10% from the measured ones, but small ones can be far off, and in four salts with nearly degenerate d orbitals Fe's Mössbauer splittings were mostly 1.6 to 3 times too large."}, "notes": ["The gradients are for atoms at rest. Vzz is the tensor's principal value of largest size. A coupling is the size of eQVzz/h, for the isotope's tabulated quadrupole moment Q (Stone, IAEA, INDC(NDS)-0833, 2021). A site's number counts its element's sites in the structure's order.", "The gradients are those of the magnetic state, whose order, uneven filling of the orbitals or slight distortion can give a site a gradient or an asymmetry that the structure's symmetry forbids. Where it makes a site's atoms differ, the largest is given. An NQR line leaves out the hyperfine field of that order, which would split it.", "The remaining notes are on the crystal's structure and ground state.", "Without a U, r²SCAN can turn an insulating sulfide or selenide with moments into a metal, as r²SCAN did GaV₄S₈ in our tests, though most such metals had no gap in HSE06 either.", "r²SCAN can give a metal moments that are too large, or that the real one lacks, and can choose the wrong order."], "caution": "Some of these results are doubtful; see the notes after them.", "structure": {"cell": {"a": 6.846, "b": 7.029, "c": 7.046, "alpha": 61.54, "beta": 74.97, "gamma": 75.31}, "sites": [["Ca", "1a", 0, 0, 0], ["Ca", "1g", 0, 0.5, 0.5], ["Ti", "2i", 0.496, 0.2584, 0.754], ["Ti", "2i", 0.4993, 0.2665, 0.2439], ["S", "2i", 0.2749, 0.619, 0.1158], ["S", "2i", 0.2845, 0.6231, 0.616], ["S", "2i", 0.2858, 0.1175, 0.6185], ["S", "2i", 0.2901, 0.1198, 0.1203]], "relaxed_in": "r²SCAN", "starting_structure": "a calculated one from the Materials Project"}, "values": {"sites": {"Ca1": {"Vzz_1e21_V_per_m2": -1.31, "asymmetry": 0.16, "isotope": "43Ca", "quadrupole_coupling_size_MHz": 1.29, "highest_NQR_line_MHz": 0.277}, "Ca2": {"Vzz_1e21_V_per_m2": -1.32, "asymmetry": 0.41, "isotope": "43Ca", "quadrupole_coupling_size_MHz": 1.3, "highest_NQR_line_MHz": 0.274}, "Ti1": {"Vzz_1e21_V_per_m2": 2.17, "asymmetry": 0.57, "Vzz_axis": "at 15° to its shortest bond (to S)", "isotope": "49Ti", "quadrupole_coupling_size_MHz": 13.0, "highest_NQR_line_MHz": 2.69}, "Ti2": {"Vzz_1e21_V_per_m2": -2.11, "asymmetry": 0.52, "Vzz_axis": "at 28° to its shortest bond (to S)", "isotope": "49Ti", "quadrupole_coupling_size_MHz": 12.6, "highest_NQR_line_MHz": 2.63}, "S1": {"Vzz_1e21_V_per_m2": 0.46, "asymmetry": 0.68, "isotope": "33S", "quadrupole_coupling_size_MHz": 0.769, "highest_NQR_line_MHz": 0.414}, "S2": {"Vzz_1e21_V_per_m2": -1.07, "asymmetry": 0.73, "isotope": "33S", "quadrupole_coupling_size_MHz": 1.8, "highest_NQR_line_MHz": 0.977}, "S3": {"Vzz_1e21_V_per_m2": -0.86, "asymmetry": 0.42, "isotope": "33S", "quadrupole_coupling_size_MHz": 1.44, "highest_NQR_line_MHz": 0.74}, "S4": {"Vzz_1e21_V_per_m2": -1.02, "asymmetry": 0.9, "isotope": "33S", "quadrupole_coupling_size_MHz": 1.72, "highest_NQR_line_MHz": 0.969}}}, "ground_state": {"method": "r²SCAN", "program": "dft", "energy_above_hull_meV_per_atom": 52, "magnetic_order": "antiferromagnetic"}, "notes_on_the_results": {"notes": ["At Ca1, Ca2, S1, S2, S3 and S4, a coarser mesh of k-points may change the gradient by up to a quarter, or by 0.04 × 10²¹ V/m² where it is small.", "Where the asymmetry is near 1, Vzz's sign and axis say little.", "The remaining notes are on the crystal's structure and ground state.", "The crystal's relaxation began in space group P2/m with 7 atoms in the primitive cell, and didn't keep that symmetry.", "Against the structure on which the magnetic orders were first compared, the lowest one's relaxation shifts atoms by up to 0.10 Å."]}, "run_times": {"this_property": ["r²SCAN single point with electric field gradients, 2 runs (28 atoms, spin-polarised): 2.0 min (100 k-points) and 3.7 min (192 k-points) on 16 vCPUs (AMD EPYC)."]}}